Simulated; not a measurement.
{"property": "formation energy and charge levels of a defect in a 2D semiconductor or insulator", "host": "monolayer antimonene (buckled honeycomb)", "formula": "Sb", "defect": "the atoms of OH on a site of Sb", "symbol": "OH_Sb", "series": ["Groups on a site of Sb, in monolayer antimonene, with what is put in changing", "Monolayers with OH on the site of an atom, with the host changing"], "method": "Plane-wave PAW DFT in our DFT code, on a free-standing monolayer that repeats only in its plane, with no symmetry and no vibrations. r²SCAN+rVV10 made 100 rough relaxations in a cell of 24 sites at one k-point, from different sites, remade bonds, random moves and net spins, and from the lowest neutral shapes among 120 relaxations in the learned potential PET-MAD and in another. r²SCAN+rVV10 relaxed the lowest few at each charge in the main cell of 72 sites at Γ, and HSE06, which has no dispersion here, relaxed the lowest few of those, and each charge's shape at the next. r²SCAN+rVV10 also tried HSE06's lowest. rev-vdW-DF2 relaxed only r²SCAN+rVV10's lowest, or failing that HSE06's. Each of these three functionals has its own lattice, which is held. Forces were brought under 0.025 eV/Å. The charges from −2 to +2 were tried. The screened hybrid is a single point on HSE06's structure. It is r²SCAN with a share of exact exchange that follows the sheet's calculated screening, from 7% at short range to 100% at long range. Spin–orbit coupling is only in the values that name it, which are single points with any moment along the normal. Each listed charge's lowest state in the main cell was tested by our DFT code's search for lower electronic states. A charged cell is corrected to a lone defect by our own form of the dielectric-slab correction (after Komsa and others, Phys. Rev. X 4, 031044), with r²SCAN+rVV10's static polarisabilities and the far atoms' potentials.", "lab_check_and_known_error": "This kind missed its lab check for levels, sites and ionisation energies, and passed it for the type of doping. The levels were measured by tunnelling in Mo and W dichalcogenides on substrates, while these sheets are free, and are themselves uncertain by 0.1 to 0.35 eV. With spin–orbit shifts added, HSE06's one-electron levels missed 21 measured depths by 0.30 eV on average (14% of the gap, against a mark of 10%), mostly by being shallower, and ordered 87% of clearly different pairs rightly. Its charge transition levels missed 12 by 0.29 eV (15%), the screened hybrid's by 0.27 (14%), and both ordered only 55% rightly. HSE06 had the measured type of doping in 24 of 26 cases, and the site, shape or spin in 10 of 14, some of them measured on thicker crystals, and two hosts' ionisation energies missed by 3% on average. Before doubtful measurements were set aside those were 25 of 29, 10 of 15 and, for three hosts, 6%. No formation energy was checked against a measurement. In r²SCAN+rVV10, and mostly in Mo and W dichalcogenides, a cell about twice as large moved formation energies and levels by 0.02 eV on average (under 1% of the mean energy or gap), though a shallow carrier's can move by 0.2. In that functional VASP repeated 49 formation energies to 0.02 eV on average (0.7% of their mean size), and 99 levels to under 0.01 eV (0.3% of the gap). In 59 cases from across this kind, a search with three times the starts found an HSE06 state that was over 0.1 eV lower (4% of a typical gap) at 10 of 195 charges, by up to 0.85 eV, though at none in a Mo or W dichalcogenide.", "definitions": "A defect counts as named while its guests stay near their sites and no other atom leaves its own by most of a bond. Other defects of the same atoms, such as swaps, weren't searched in full. Charge transition levels are thermodynamic, between the lowest shapes and spins found at each charge, and include the weakly screened energy of charging a sheet in vacuum. Of the band gaps, only the screened hybrid's and G₀W₀'s have that energy too, so a level just beyond another method's edge (a negative depth) can be inside a free sheet's gap. The screened hybrid's depths can be a few tenths of an eV too large, as its gap is mostly wider than G₀W₀'s and lacks spin–orbit coupling. A substrate or a dielectric would narrow the gap, and make donors and acceptors shallower. A carrier spreads over the cell if its mean weight on the outer half of the atoms is over 60% of that on all. A charge that is only such a carrier isn't counted, and a method that doesn't hold a charge has no value for its levels. A defect that is positive at mid-gap acts as a donor, and one that is negative as an acceptor, while a neutral one may still be a deep trap. There two charges are given where a level lies within 0.1 eV, and a neutral defect's spread carrier counts as given up. The screening length is 2π times the in-plane polarisability. One-electron levels are Kohn–Sham eigenvalues above that method's valence band, aligned by the far atoms with no charge correction. They're among the ten bands on either side of the last filled one, less those that spread over the cell. Without spin or spin–orbit coupling each holds two electrons. HSE06's solid reservoirs have r²SCAN+rVV10's cells, which are scaled to its own minimum unless they hold layers, chains or molecules. In a limit that is rich in one of the host's elements, the monolayer sets the other's, and no further compound is considered. A method in which the monolayer is unstable against its elements has no such limits. Heights count from the bent sheet, and nearest atoms are in Å from the defect's middle, with z along the normal. Moments are Hirshfeld's. A small v is a vacancy.", "notes": ["In HSE06 the level to the charge +2 lies well inside the valence band, and isn't listed.", "In HSE06 the level to the charge -2 lies well inside the conduction band, and isn't listed."], "host_values": {"lattice_constants_Å": {"HSE06": [4.08], "r²SCAN+rVV10": [4.071], "rev-vdW-DF2": [4.098]}, "bonds_in_HSE06_Å": {"Sb–Sb": [2.85]}, "band_gap_eV": {"HSE06": 1.8, "screened hybrid": 2.53, "r²SCAN+rVV10": 1.5, "rev-vdW-DF2": 1.22, "r²SCAN+rVV10 with spin–orbit coupling": 1.23, "G₀W₀ from r²SCAN, on HSE06's structure": 2.48}, "valence_band_from_the_vacuum_eV": {"HSE06": -5.24, "screened hybrid": -5.63, "r²SCAN+rVV10": -5.07, "rev-vdW-DF2": -4.96, "r²SCAN+rVV10 with spin–orbit coupling": -4.8}, "static_screening_length_in_r²SCAN+rVV10_Å": 31.1}, "formation_energy_when_neutral_eV": {"caution": "Some of these results are doubtful; see the notes after them.", "from O₂ gas, H₂ gas and solid Sb (R-3m)": {"HSE06": -0.82, "r²SCAN+rVV10": -1.11, "rev-vdW-DF2": -1.23}, "with Sb from the monolayer itself": {"HSE06": -0.76, "r²SCAN+rVV10": -0.92, "rev-vdW-DF2": -1.03}, "notes_on_the_results": {"caution": ["The defect overlaps its images, so this value depends on the cell's size. In r²SCAN+rVV10 it moves by +0.20 eV from Γ to the zone's boundary."]}}, "charge_with_the_Fermi_level_at_mid_gap": {"HSE06": "0", "screened hybrid": "0", "r²SCAN+rVV10": "0", "rev-vdW-DF2": "0"}, "charges_stable_within_the_gap": {"HSE06": [0, -1], "screened hybrid": [1, 0, -1]}, "charge_transition_levels": [{"transition": "(+1/0)", "from_the_vacuum_eV": {"HSE06": -5.36, "screened hybrid": -5.37, "r²SCAN+rVV10": -5.35, "rev-vdW-DF2": -5.29, "r²SCAN+rVV10 with spin–orbit coupling": -5.29}, "above_the_valence_band_eV": {"HSE06": -0.11, "screened hybrid": 0.26, "r²SCAN+rVV10": -0.28, "rev-vdW-DF2": -0.33, "r²SCAN+rVV10 with spin–orbit coupling": -0.49}, "below_the_conduction_band_eV": {"HSE06": 1.92, "screened hybrid": 2.27, "r²SCAN+rVV10": 1.78, "rev-vdW-DF2": 1.55, "r²SCAN+rVV10 with spin–orbit coupling": 1.72}}, {"transition": "(0/-1)", "from_the_vacuum_eV": {"HSE06": -3.79, "screened hybrid": -3.86, "r²SCAN+rVV10": -3.8, "rev-vdW-DF2": -3.76, "r²SCAN+rVV10 with spin–orbit coupling": -3.78}, "above_the_valence_band_eV": {"HSE06": 1.45, "screened hybrid": 1.76, "r²SCAN+rVV10": 1.27, "rev-vdW-DF2": 1.19, "r²SCAN+rVV10 with spin–orbit coupling": 1.02}, "below_the_conduction_band_eV": {"HSE06": 0.35, "screened hybrid": 0.76, "r²SCAN+rVV10": 0.23, "rev-vdW-DF2": 0.03, "r²SCAN+rVV10 with spin–orbit coupling": 0.21}}], "agreement_of_the_methods": "HSE06, r²SCAN+rVV10 and rev-vdW-DF2 agree on the sign of the formation energy from the elements, and span 0.41 eV, or 33% of the largest. HSE06, screened hybrid, r²SCAN+rVV10 and rev-vdW-DF2 agree on its charge at mid-gap. From the vacuum, the 4 functionals' (+1/0) levels span 0.08 eV, or 4% of HSE06's gap. From the vacuum, the 4 functionals' (0/-1) levels span 0.10 eV, or 6% of HSE06's gap.", "states": [{"charge": 1, "method": "HSE06", "net_spin_μB": 1, "structure": "One O lies 0.67 Å inwards and 0.72 Å sideways from a site of Sb, with 1 H at 0.97 Å and 2 Sb at 2.20 Å. From it, that site's other neighbours are 1 Sb at 3.58 Å. One H lies 0.59 Å inwards and 0.25 Å sideways from a site of Sb, with 1 O at 0.97 Å.", "largest_moments_μB": ["Sb 0.57", "Sb 0.05", "Sb 0.05"], "Bader_charges_e": ["O -1.24", "H +0.56"], "one_electron_levels_in_the_gap_eV": {"HSE06": ["1.17: up, empty, 89% on Sb, 8% on O", "0.53: down, empty, 84% on Sb, 12% on H", "1.38: down, empty, 92% on Sb, 5% on O"], "r²SCAN+rVV10 with spin–orbit coupling": ["0.04: empty", "0.71: empty", "0.84: empty"]}, "charge_correction_eV": 0.6, "nearest_atoms": ["O -0.42 0.24 0.19", "H 0.42 -0.24 0.26", "Sb -1.89 -1.10 -0.73", "Sb 0.01 2.19 -0.73", "Sb 2.53 -1.46 -0.89", "Sb -1.92 3.43 0.93", "Sb -3.93 -0.06 0.93", "Sb 2.16 3.22 0.88", "Sb -1.71 -3.48 0.88", "Sb 4.33 -0.16 0.83", "Sb 2.31 -3.67 0.83", "Sb -3.97 2.29 -0.70"], "next_states_found": [{"higher_by_eV": {"HSE06": 0.02}, "net_spin_μB": 1, "structure": "One O lies 0.42 Å inwards and 0.70 Å sideways from a site of Sb, with 1 H at 0.97 Å and 2 Sb at 2.20 Å. From it, that site's other neighbours are 1 Sb at 3.52 Å. One H lies 0.51 Å outwards and 0.98 Å sideways from a site of Sb, with 1 O at 0.97 Å. The sheet bends by 0.2 Å across the cell."}]}, {"charge": 0, "method": "HSE06", "net_spin_μB": 0, "structure": "One O lies 0.75 Å outwards and 1.09 Å sideways from a site of Sb, with 1 H at 0.96 Å and 1 Sb at 1.99 Å. From it, that site's other neighbours are 2 Sb at 3.82 and 3.84 Å. One H lies 0.52 Å outwards and 0.17 Å sideways from a site of Sb, with 1 O at 0.96 Å. Of the host's atoms, these have drawn together: Sb–Sb from 4.08 to 3.13 Å. The sheet bends by 0.4 Å across the cell.", "Bader_charges_e": ["O -1.22", "H +0.55"], "one_electron_levels_in_the_gap_eV": {"HSE06": ["1.41: empty, 96% on Sb"], "r²SCAN+rVV10 with spin–orbit coupling": ["0.84 (×2): empty"]}, "nearest_atoms": ["O -0.40 -0.22 1.86", "H 0.40 0.22 1.57", "Sb -1.40 -0.83 0.25", "Sb 2.40 -0.44 -0.75", "Sb 0.84 2.27 -0.76", "Sb -3.78 0.28 1.33", "Sb -1.62 -3.44 1.34", "Sb -1.21 3.49 0.97", "Sb 2.44 -2.83 0.97", "Sb 2.71 3.78 0.76", "Sb 4.65 0.42 0.76"], "next_states_found": [{"higher_by_eV": {"HSE06": 0.02}, "net_spin_μB": 0, "structure": "One O lies 0.68 Å outwards and 0.95 Å sideways from a site of Sb, with 1 H at 0.96 Å and 1 Sb at 2.00 Å. From it, that site's other neighbours are 2 Sb at 3.69 Å. One H lies 1.50 Å beyond the sheet's outer plane of atoms, leaning from its nearest atom, with 1 O at 0.96 Å. Of the host's atoms, these have drawn together: Sb–Sb from 4.08 to 3.10 Å. The sheet bends by 0.4 Å across the cell."}, {"higher_by_eV": {"HSE06": 0.14}, "net_spin_μB": 0, "structure": "One O lies 0.64 Å inwards and 0.68 Å sideways from a site of Sb, with 1 H at 1.00 Å and 2 Sb at 2.18 Å. From it, that site's other neighbours are 1 Sb at 3.43 Å. One H lies 0.71 Å inwards and 0.31 Å sideways from a site of Sb, with 1 O at 1.00 Å. The sheet bends by 0.2 Å across the cell."}]}, {"charge": -1, "method": "HSE06", "net_spin_μB": 1, "structure": "One O lies 0.66 Å outwards and 0.97 Å sideways from a site of Sb, with 1 H at 0.97 Å and 1 Sb at 1.99 Å. From it, that site's other neighbours are 2 Sb at 3.78 Å. One H lies 0.40 Å outwards and 0.05 Å sideways from a site of Sb, with 1 O at 0.97 Å. The sheet bends by 0.4 Å across the cell.", "largest_moments_μB": ["Sb 0.37", "Sb 0.36"], "Bader_charges_e": ["O -1.23", "H +0.56"], "one_electron_levels_in_the_gap_eV": {"HSE06": ["0.17: up, filled, 97% on Sb", "0.80: up, filled, 96% on Sb", "0.57: down, filled, 91% on Sb, 7% on H", "1.62: down, empty, 96% on Sb"], "r²SCAN+rVV10 with spin–orbit coupling": ["0.22: filled", "0.54: filled", "1.08: empty"]}, "charge_correction_eV": 0.63, "nearest_atoms": ["O 0.02 0.46 1.75", "H -0.02 -0.46 1.45", "Sb 0.00 1.58 0.10", "Sb -1.91 -1.65 -0.72", "Sb 1.92 -1.66 -0.73", "Sb 2.11 3.13 1.27", "Sb -2.11 3.12 1.26", "Sb 3.92 -0.57 0.98", "Sb -3.92 -0.57 0.98", "Sb -2.00 -4.00 0.84", "Sb 2.00 -4.00 0.84"], "next_states_found": [{"higher_by_eV": {"HSE06": 0.13}, "net_spin_μB": 1, "structure": "One O lies 0.77 Å outwards and 0.87 Å sideways from a site of Sb, with 1 H at 0.96 Å and 1 Sb at 1.99 Å. From it, that site's other neighbours are 2 Sb at 3.79 Å. One H lies 1.51 Å beyond the sheet's outer plane of atoms, leaning from its nearest atom, with 1 O at 0.96 Å. The sheet bends by 0.4 Å across the cell."}]}], "lowest_neutral_shapes_of_the_search": [{"method": "r²SCAN+rVV10, roughly, in the small cell", "above_the_lowest_eV": 0.0, "net_spin_μB": 0, "structure": "One O lies 0.70 Å outwards and 1.05 Å sideways from a site of Sb, with 1 H at 0.97 Å and 1 Sb at 2.00 Å. From it, that site's other neighbours are 2 Sb at 3.70 and 3.82 Å. One H lies 0.49 Å outwards and 0.12 Å sideways from a site of Sb, with 1 O at 0.97 Å. Around a taken site of Sb, Sb–Sb has closed from 4.07 to 3.21 Å. The sheet bends by 0.2 Å across the cell."}, {"method": "r²SCAN+rVV10, roughly, in the small cell", "above_the_lowest_eV": 0.01, "net_spin_μB": 0, "structure": "One O lies 0.55 Å outwards and 0.85 Å sideways from a site of Sb, with 1 H at 0.97 Å and 1 Sb at 2.01 Å. From it, that site's other neighbours are 2 Sb at 3.48 and 3.55 Å. One H lies 1.37 Å outwards and 1.33 Å sideways from a site of Sb, with 1 O at 0.97 Å. Of the host's atoms, these have drawn together: Sb–Sb from 4.07 to 3.17 Å. The sheet bends by 0.2 Å across the cell."}, {"method": "r²SCAN+rVV10, roughly, in the small cell", "above_the_lowest_eV": 0.02, "net_spin_μB": 0, "structure": "One O lies 0.26 Å inwards and 0.77 Å sideways from a site of Sb, with 1 H at 0.99 Å and 2 Sb at 2.21 Å. From it, that site's other neighbours are 1 Sb at 3.50 Å. One H lies 0.21 Å inwards and 0.22 Å sideways from a site of Sb, with 1 O at 0.99 Å."}, {"method": "r²SCAN+rVV10, roughly, in the small cell", "above_the_lowest_eV": 0.1, "net_spin_μB": 0, "structure": "One O lies 0.08 Å inwards and 0.78 Å sideways from a site of Sb, with 1 H at 0.98 Å and 2 Sb at 2.21 Å. From it, that site's other neighbours are 1 Sb at 3.46 Å. One H lies 0.64 Å beyond the sheet's outer plane of atoms, leaning from its nearest atom, with 1 O at 0.98 Å. Around a taken site of Sb, Sb–Sb has closed from 4.07 to 3.56 Å. The sheet bends by 0.2 Å across the cell."}], "run_times": ["r²SCAN+rVV10 single point in our DFT code (24 atoms): 11 s on 4 vCPUs (AMD EPYC).", "r²SCAN+rVV10 rough relaxations of the search, up to eight in turn, in our DFT code, 19 runs (25 atoms): 80 to 853 s each on 4 vCPUs (AMD EPYC 9755).", "relaxations with a learned potential, and not DFT (25 atoms): 3 s on one shared H100.", "relaxations with the learned potential PET-MAD, and not DFT (25 atoms): 77 s on 16 vCPUs (AMD EPYC).", "r²SCAN+rVV10 single point in our DFT code, 7 runs (72 to 73 atoms): 57 to 188 s each on 16 vCPUs (AMD EPYC, AMD EPYC 9755, Intel Xeon, Intel Xeon 6975P-C, Intel Xeon Platinum 8488C).", "r²SCAN+rVV10 relaxation in our DFT code, 16 runs (73 atoms): 250 to 789 s each on 16 vCPUs (AMD EPYC 9755, Intel Xeon 6975P-C, Intel Xeon Platinum 8488C).", "HSE06 single point in our DFT code (72 atoms): 11 s on one H200.", "HSE06 relaxation in our DFT code, 21 runs (73 atoms): 17 to 38 s each on one H100.", "HSE06 search for a lower electronic state in our DFT code, 7 runs (73 atoms): 40 to 55 s each on one H100.", "r²SCAN+rVV10 search for a lower electronic state in our DFT code, in which at least one calculation stopped for want of memory, 2 runs (73 atoms): 254 to 265 s each on 16 vCPUs (AMD EPYC 9755, Intel Xeon 6975P-C).", "r²SCAN+rVV10 search for a lower electronic state in our DFT code, 2 runs (73 atoms): 17 to 18 s each on one H100.", "r²SCAN+rVV10 search for a lower electronic state in our DFT code, 6 runs (73 atoms): 237 to 1,057 s each on 16 vCPUs (AMD EPYC 9755, Intel Xeon 6975P-C, Intel Xeon Platinum 8488C).", "screened hybrid single point in our DFT code (72 atoms): 38 s on one H200.", "screened hybrid single point with a search for a lower electronic state in our DFT code, 5 runs (73 atoms): 58 to 137 s each on one H100.", "rev-vdW-DF2 single point in our DFT code (72 atoms): 94 s on 16 vCPUs (Intel Xeon).", "rev-vdW-DF2 relaxation with a search for a lower electronic state in our DFT code, 5 runs (73 atoms): 184 to 498 s each on 16 vCPUs (AMD EPYC 9755, Intel Xeon 6975P-C, Intel Xeon Platinum 8488C).", "r²SCAN+rVV10 spin–orbit single point in our DFT code (72 atoms): 11 s on one H200.", "r²SCAN+rVV10 spin–orbit single point with a search for a lower electronic state in our DFT code, 5 runs (73 atoms): 14 to 39 s each on one H100."]}